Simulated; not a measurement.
{"formula": "ScS", "space_group": "P6_3/mmc", "property": "plasma frequency and Fermi velocity", "method": {"name": "r²SCAN", "program": "The DFT code and BoltzTraP2 26.3.1", "known_error": "In our tests on 28 metals, its plasma frequencies missed the measured ones by 13% in the median and were mostly too high, most of all in the magnets Fe and FeSn, at 1.7 and 2.6 times the measured."}, "notes": ["BoltzTraP2 interpolated the bands from 520 irreducible k-points. The sums over the Fermi surface are at 300 K, without spin–orbit coupling. The plasma frequency is Drude's, unscreened. All electrons are taken to have one mean free path λ, which isn't calculated. Correlations that make electrons heavier are left out."], "caution": "The crystal's structure or ground state is in some doubt; see the notes after the results.", "structure": {"cell": {"a": 3.623, "c": 6.347}, "sites": [["Sc", "2a", 0, 0, 0], ["S", "2c", "1/3", "2/3", 0.25]], "relaxed_in": "r²SCAN", "starting_structure": "a calculated one from the Alexandria database"}, "values": {"plasma_frequency_eV": 3.89, "rms_fermi_velocity_1e5_m_per_s": 4.39, "resistivity_times_mean_free_path_1e-16_ohm_m2": 15.2, "lowest_plasma_frequency_eV": 3.49, "highest_plasma_frequency_eV": 4.58, "resistivity_times_mean_free_path_along_best_axis_1e-16_ohm_m2": 10.8, "resistivity_times_mean_free_path_along_worst_axis_1e-16_ohm_m2": 19.1}, "ground_state": {"method": "r²SCAN", "program": "dft", "energy_above_hull_meV_per_atom": 60, "magnetic_order": "none"}, "notes_on_the_results": {"notes": ["The plasma frequency is 3.49 eV in the ab plane and 4.58 along c, with a root mean square of 3.89. On their own k-mesh, these sums have 0.54 states per eV and atom at the Fermi level.", "The resistivity times λ is 19.1 × 10⁻¹⁶ Ω m² in the ab plane and 10.8 along c, with a harmonic mean of 15.2.", "The remaining notes are on the crystal's structure and ground state.", "The crystal lies 60 meV per atom above another structure of this formula, one built by analogy with a form of ScTe, in space group P6_3/mmc too but with its atoms arranged differently.", "Another structure of this formula, one from the Materials Project in space group Fm-3m, lies 45 meV per atom below the crystal."]}, "run_times": {"this_property": ["r²SCAN single point with band energies, 5 runs (4 atoms, 726 k-points): from 7 s (bands at 105 k-points) to 10 s (bands at 520 k-points) on 4 vCPUs (AMD EPYC), summing to 42 s.", "BoltzTraP2, band interpolation and Boltzmann transport, 3 runs (4 atoms, 5 bands): from 7 s (105 irreducible k-points) to 8 s (520 irreducible k-points) on 4 vCPUs (AMD EPYC), summing to 22 s.", "Together these used 4.3 vCPU-minutes."]}}